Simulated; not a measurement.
{"formula": "Fe5Zn3", "space_group": "Cmmm", "property": "electric field gradients and quadrupole couplings", "method": {"name": "r²SCAN", "program": "dft", "known_error": "In our tests on 74 crystals, none a known magnet or with a U, 83 quadrupole couplings lay typically 10% from the measured ones, but small ones can be far off, and in four salts with nearly degenerate d orbitals Fe's Mössbauer splittings were mostly 1.6 to 3 times too large."}, "notes": ["The gradients are for atoms at rest. Vzz is the tensor's principal value of largest size. A coupling is the size of eQVzz/h, for the isotope's tabulated quadrupole moment Q (Stone, IAEA, INDC(NDS)-0833, 2021). A site's number counts its element's sites in the structure's order.", "The gradients are those of the magnetic state, whose order, uneven filling of the orbitals or slight distortion can give a site a gradient or an asymmetry that the structure's symmetry forbids. Where it makes a site's atoms differ, the largest is given. An NQR line leaves out the hyperfine field of that order, which would split it.", "The remaining notes are on the crystal's structure and ground state.", "r²SCAN puts the magnetic metals Cr, Fe and Co too low in energy beside many of their compounds, so one that has been made can seem unstable, most of all where that element is among its competing phases.", "r²SCAN can give a metal moments that are too large, or that the real one lacks, and can choose the wrong order."], "caution": "Some of these results are doubtful; see the notes after them.", "structure": {"cell": {"a": 7.532, "b": 7.38, "c": 3.553}, "sites": [["Fe", "2a", 0, 0, 0], ["Fe", "4e", 0.25, 0.25, 0], ["Fe", "4h", 0.2465, 0, 0.5], ["Zn", "2b", 0.5, 0, 0], ["Zn", "4j", 0, 0.2467, 0.5]], "relaxed_in": "r²SCAN", "starting_structure": "a calculated one from the Alexandria database"}, "values": {"sites": {"Fe1": {"Vzz_1e21_V_per_m2": -6.1, "asymmetry": 0.05}, "Fe2": {"Vzz_1e21_V_per_m2": 5.0, "asymmetry": 0.86}, "Fe3": {"Vzz_1e21_V_per_m2": -4.04, "asymmetry": 0.97}, "Zn1": {"Vzz_1e21_V_per_m2": -4.17, "asymmetry": 0.1, "Vzz_axis": "along a", "isotope": "67Zn", "quadrupole_coupling_size_MHz": 12.3, "highest_NQR_line_MHz": 3.68}, "Zn2": {"Vzz_1e21_V_per_m2": -2.29, "asymmetry": 0.03, "Vzz_axis": "along a", "isotope": "67Zn", "quadrupole_coupling_size_MHz": 6.76, "highest_NQR_line_MHz": 2.03}}}, "ground_state": {"method": "r²SCAN", "program": "dft", "energy_above_hull_meV_per_atom": 21, "magnetic_order": "ferromagnetic"}, "notes_on_the_results": {"notes": ["At Fe1, Fe2 and Fe3, a coarser mesh of k-points may change the gradient by up to a quarter, or by 0.04 × 10²¹ V/m² where it is small.", "Where the asymmetry is near 1, Vzz's sign and axis say little."]}, "run_times": {"this_property": ["r²SCAN single point with electric field gradients, 2 runs (8 atoms, spin-polarised): 46 s (1,872 k-points) and 91 s (3,872 k-points) on 16 vCPUs (AMD EPYC)."]}}